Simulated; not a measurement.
{"formula": "Cs2KScBr6", "space_group": "Fm-3m", "property": "band gap", "method": {"name": "HSE06, without phonons or spin–orbit coupling, but for the values that name the coupling", "program": "dft"}, "values": {"band_gap_eV": 4.7, "gap_type": "indirect, but nearly direct", "valence_top_at": "Γ", "conduction_bottom_at": "X", "least_direct_gap_eV": 4.71, "least_direct_gap_at": "Γ", "band_gap_with_spin_orbit_eV": 4.61}, "structure": {"cell": {"a": 11.372}, "sites": [["Cs", "8c", 0.25, 0.25, 0.25], ["K", "4a", 0, 0, 0], ["Sc", "4b", 0.5, 0.5, 0.5], ["Br", "24e", 0.2686, 0, 0]], "relaxed_in": "r²SCAN+rVV10", "starting_structure": "a calculated one from the Materials Project"}, "ground_state": {"method": "r²SCAN+rVV10", "program": "dft", "energy_above_hull_meV_per_atom": 14, "band_gap_eV": 3.7, "magnetic_order": "none"}, "notes_on_the_results": {"notes": ["The gap with spin–orbit coupling is HSE06's, less the 0.09 eV that the coupling takes from the gap in r²SCAN on this structure."], "on_the_method": {"known_error": "In our tests on ten ionic halides to which it gave 4 to 6 eV, HSE06 was 1.1 to 2.6 eV narrower than the measured band gap."}}, "run_times": {"this_property": ["HSE06 single point with band energies (10 atoms, 16 k-points, bands at 2 k-points): 15 s on 16 vCPUs (Intel Xeon).", "r²SCAN single point, 2 runs (10 atoms): 6 s (5×5×5 k-mesh) and 7 s (3×3×3 k-mesh) on 4 vCPUs.", "r²SCAN single point with band energies, 2 runs (10 atoms, 3×3×3 k-mesh): 6 s (bands at 11 k-points) and 12 s (bands at 22 k-points) on 4 vCPUs.", "r²SCAN+SOC single point with band energies (10 atoms, 3×3×3 k-mesh, with a search for the band edges over many further k-points): 11 s on 16 vCPUs (Intel Xeon).", "Together these used 9.0 vCPU-minutes.", "Of these, the runs added for a study of the band edges with spin–orbit coupling (methods run: r²SCAN, r²SCAN+SOC) used 5.0 vCPU-minutes.", "A calculation may also rest on runs that weren't added for it."]}}